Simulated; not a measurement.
{"formula": "K3BiO4", "space_group": "P-1", "property": "elastic stiffness", "method": {"name": "r²SCAN, from the stresses under strains of about 1% with the atoms relaxed, at 0 K", "program": "dft", "known_error": "In our tests of r²SCAN on semiconductors and insulators without moments, the bulk modulus was typically 6% from the measured one (167 crystals), and the shear modulus 4%, mostly too high (57)."}, "notes": ["The constants are the independent ones, in Voigt's notation, with x along a and y in the plane of a and b.", "The first three moduli are a polycrystal's, as Hill's means of Reuss's and Voigt's bounds, and they give the sound speeds and the Debye temperature. The hydrostatic bulk modulus is a single crystal's, in the limit of zero pressure. The minimum conductivity is Cahill's estimate of what vibrations alone would carry in the same solid fully disordered, at high temperature, and isn't the crystal's.", "An elastically stable crystal can still have unstable vibrations.", "The values leave out spin–orbit coupling.", "The remaining notes are on the crystal's structure and ground state.", "The gap in r²SCAN is typically 20 to 30% too narrow, by our tests."], "structure": {"cell": {"a": 6.45, "b": 6.606, "c": 7.671, "alpha": 101.11, "beta": 97.25, "gamma": 105.76}, "sites": [["K", "2i", 0.1455, 0.2719, 0.4658], ["K", "2i", 0.1693, 0.2776, 0.9803], ["K", "2i", 0.3361, 0.7314, 0.8334], ["Bi", "2i", 0.3465, 0.8013, 0.3143], ["O", "2i", 0.0559, 0.5602, 0.2711], ["O", "2i", 0.2643, 0.9769, 0.144], ["O", "2i", 0.3167, 0.9459, 0.5735], ["O", "2i", 0.4798, 0.3969, 0.7713]], "relaxed_in": "r²SCAN", "starting_structure": "a measured one from the Crystallography Open Database"}, "values": {"bulk_modulus_GPa": 38.3, "shear_modulus_GPa": 18.1, "young_modulus_GPa": 46.9, "poisson_ratio": 0.3, "elastically_stable": true, "elastic_constants_GPa": {"C11": 77.3, "C12": 25.3, "C13": 22.6, "C22": 75.8, "C23": 30.9, "C33": 55.5, "C44": 20.3, "C55": 13.7, "C66": 21.7, "C14": -2.5, "C15": 8.6, "C16": 0.8, "C24": 1.5, "C25": 1.8, "C26": 1.7, "C34": 3.0, "C35": 8.4, "C36": -1.8, "C45": 5.3, "C46": 2.6, "C56": 1.4}, "density_g_per_cm3": 4.28, "hydrostatic_bulk_modulus_GPa": 35.9, "bulk_modulus_bounds_GPa": [35.9, 40.7], "shear_modulus_bounds_GPa": [16.4, 19.8], "universal_anisotropy_index": 1.2, "bulk_over_shear_modulus": 2.12, "young_moduli_along_x_y_z_GPa": [60.6, 54.4, 37.2], "linear_compressibilities_along_x_y_z_per_TPa": [9.17, 4.74, 14.0], "longitudinal_sound_speed_km_per_s": 3.82, "transverse_sound_speed_km_per_s": 2.06, "mean_sound_speed_km_per_s": 2.3, "debye_temperature_K": 256, "minimum_lattice_thermal_conductivity_W_per_m_K": 0.62}, "ground_state": {"method": "r²SCAN", "program": "dft", "energy_above_hull_meV_per_atom": 0, "magnetic_order": "none"}, "run_times": {"this_property": ["r²SCAN relaxation in a fixed cell for the elastic constants, 13 runs (16 atoms, 72 k-points): from 14 s (3 steps) to 24 s (5 steps) on 16 vCPUs (AMD EPYC), summing to 4.5 min."]}}